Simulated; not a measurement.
{"formula": "Cs2TlInF6", "space_group": "Fm-3m", "property": "refractive index and optical absorption", "method": {"name": "r²SCAN by independent particles, moved to HSE06's gap, without excitons, local fields, phonons or spin–orbit coupling", "program": "dft", "known_error": "In our tests on 54 crystals with direct gaps over 1.2 eV, it missed the refractive index measured below the gap by 3% on average, while Abbe numbers were about a quarter too high, and absorption near the edge was often only half the measured."}, "notes": ["The onsets rest on HSE06's gap, which is too narrow in such halides, and leave out excitons, which lower a real edge and so take back part of that error. In our tests on five, that gap lay from 1.5 eV under the measured edge of absorption to 0.3 above it.", "In our tests on five halides of Tl or Pb, HSE06's gap with the coupling was 0.4 to 1.0 eV narrower than the measured one.", "The remaining notes are on the crystal's structure and ground state.", "Without spin–orbit coupling, the gap in r²SCAN of a halide of Tl or Pb is typically about 10% too narrow.", "With spin–orbit coupling a gap in r²SCAN is usually too narrow, so it needn't be nearer the real one than the gap without."], "caution": "Some of these results are doubtful; see the notes after them.", "structure": {"cell": {"a": 9.457}, "sites": [["Cs", "8c", 0.25, 0.25, 0.25], ["Tl", "4a", 0, 0, 0], ["In", "4b", 0.5, 0.5, 0.5], ["F", "24e", 0.28, 0, 0]], "relaxed_in": "r²SCAN", "starting_structure": "a calculated one from the Materials Project"}, "values": {"refractive_index_at_long_wavelengths": 1.61, "electronic_permittivity": 2.59, "refractive_index_at_589_nm": 1.63, "abbe_number": 40, "onset_of_direct_absorption_at_1_per_μm_eV": 5.84, "onset_above_band_gap_eV": 0.51, "onset_of_direct_absorption_at_10_per_μm_eV": 5.84, "direct_absorption_at_589_nm_per_μm": 0, "efficiency_of_an_ideal_solar_cell_0.5_μm_thick_by_direct_absorption_percent": 0.0}, "ground_state": {"method": "r²SCAN", "program": "dft", "energy_above_hull_meV_per_atom": 0, "magnetic_order": "none"}, "notes_on_the_results": {"notes": ["Every transition is moved up by 0.69 eV, which makes the least direct gap 5.84 eV, as in HSE06. The band gap in HSE06 is 5.33 eV, and without phonons nothing is absorbed between the two.", "The transition across r²SCAN's least direct gap, at L, is allowed: its Kane energy 2|p|²/m is 3.19 eV, as a mean over polarisations.", "Up to 13 eV, the mean ε₂, smoothed by 0.1 eV, has 6 peaks, of which the lowest in energy and the most prominent are 3.7 at 6.0 eV, 2.8 at 7.3 eV, 1.9 at 8.0 eV and 2.1 at 12.3 eV.", "Spin–orbit coupling, which is left out, narrows the least direct gap by 0.14 eV, and may move the onsets by as much."]}, "run_times": {"this_property": ["HSE06 single point with band energies, 2 runs (10 atoms, 3×3×3 k-mesh): 6 s (bands at 1 k-point) and 9 s (bands at 3 k-points) on 16 vCPUs (AMD EPYC).", "r²SCAN single point with independent-particle optics (10 atoms, 5×5×5 k-mesh, 84 bands, k·p interpolation between the k-points): 26 s on 4 vCPUs (AMD EPYC).", "r²SCAN single point with independent-particle optics (10 atoms, 5×5×5 k-mesh, 1 k-point for the optics, 24 empty bands): 8 s on 4 vCPUs (AMD EPYC).", "Together these used 6.3 vCPU-minutes."]}}